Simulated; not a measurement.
{"formula": "YMnCoGe2", "space_group": "I-4m2", "property": "magnetocrystalline anisotropy and orbital moments", "method": {"name": "r²SCAN with spin–orbit coupling, in the projected form, by second variation, summed by tetrahedra", "program": "dft", "known_error": "On 20 ferromagnetic metals in our tests, given their measured structures and orders, it had the measured easy direction for 16 and the anisotropy constant within a factor of two for 10, but another order can reverse its sign. r²SCAN has no unique form for spins that can tilt. On 60 random magnets with small cells, in the DFT code but with smearing, older PAW data and coarser k-meshes, the spin–orbit part in its multicollinear form, which we trust less, differed from the projected form's by a median of 21%, and had the other sign for 6. In the projected form, second variation came within 10% of self-consistent runs for 56 of the 58 of those that had both."}, "notes": ["In the calculated order, spins are opposed in all of the Co–Mn pairs at 2.82 Å and in none of the Co–Co pairs at 3.99 Å. The real crystal's pattern can be another.", "The anisotropy is for 0 K, and includes the dipolar energy. We haven't tested the orbital moments against measurements.", "The remaining notes are on the crystal's structure and ground state.", "r²SCAN puts the magnetic metals Cr, Fe and Co too low in energy beside many of their compounds, so one that has been made can seem unstable, most of all where that element is among its competing phases.", "r²SCAN can give a metal moments that are too large, or that the real one lacks, and can choose the wrong order."], "values": {"anisotropy_constant_MJ_per_m3": 0.51, "anisotropy_energy_meV_per_magnetic_atom": 0.13, "easy_axis": "c", "direction_is_clear_of_the_k_point_error": true, "orbital_moments_μB": {"spins along c": {"Mn": 0.012, "Co": 0.066}, "spins along a": {"Mn": 0.02, "Co": 0.05}}}, "structure": {"cell": {"a": 3.995, "c": 10.511}, "sites": [["Y", "2a", 0, 0, 0], ["Mn", "2c", 0, 0.5, 0.25], ["Co", "2d", 0, 0.5, 0.75], ["Ge", "4e", 0, 0, 0.3799]], "relaxed_in": "r²SCAN", "starting_structure": "a calculated one from the Alexandria database"}, "ground_state": {"method": "r²SCAN", "program": "dft", "energy_above_hull_meV_per_atom": 12, "magnetic_order": "antiferromagnetic"}, "notes_on_the_results": {"notes": ["Spin–orbit coupling is added to the collinear state by second variation. In r²SCAN the spin moments within atomic spheres are Mn ±3.35, Co ±1.12, Ge ±0.06 μB. The magnetic atoms are taken to be those of Mn and Co.", "The easy axis is c. Spins at right angles to it, along a, cost 0.133 meV per magnetic atom more, so K = 0.51 MJ/m³, to within about 0.02 from the k-points and how they are summed.", "In meV per magnetic atom, the energy along a less that along c is made of +0.137 from spin–orbit coupling in second variation with smearing, −0.006 from removing the smearing and +0.002 from the dipolar fields between the atoms (without a sample's shape). Half the change in each element's spin–orbit energy is Y +0.000, Mn +0.058, Co +0.074, Ge +0.003. That splits what two elements cause together equally between them, and would add up to the first part if second order were exact.", "Orbital moments are means over a site's atoms, projected on orthogonalised (Löwdin) atomic orbitals, in second variation, and positive where parallel to the atom's spin.", "The dipolar part is summed over the spin density of the run without spin–orbit coupling. It leaves out each atom's field on itself, taking an atom to be all the points that lie nearest to it. With touching spheres as the atoms, it would be +0.001 meV per magnetic atom, in place of +0.002.", "In its projected form, r²SCAN sees the spin density only along the direction that is being tested, so a tilt of the spins away from that direction has no exchange field.", "The finest k-mesh has 2,304 points. The directions' energies are summed on it by tetrahedra, which have no smearing but converge more slowly with the k-mesh. The density, the spin and orbital moments and the elements' shares have a Gaussian smearing of 0.1 eV. The PAW data and the cutoff, of 561 eV, are the defaults of the DFT code."]}, "run_times": {"this_property": ["r²SCAN single point (10 atoms, 288 k-points, spin-polarised): 78 s on 4 vCPUs (Intel Xeon).", "NumPy and SciPy, dipolar sum over the spin density: 8 s on 4 vCPUs (Intel Xeon).", "r²SCAN single point with force-theorem magnetic anisotropy, continued from the converged state (10 atoms, 288 k-points, 2,304-point k-mesh for the non-self-consistent bands, spin-polarised): 11 min on 4 vCPUs (Intel Xeon).", "Together these used 49 vCPU-minutes."]}}